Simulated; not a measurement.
{"formula": "SrMgPdGa2", "space_group": "Imm2", "property": "relaxed structure and formation energy", "method": {"name": "r²SCAN", "program": "dft", "known_error": "On alloys and other crystals with few anions or none in our tests, it missed measured formation enthalpies by 0.05 eV per atom and volumes by 1.5% on average. Its competing phases and elements may have used any of our builds. Put on one zero, their energies agreed within 0.13 meV per atom in nine of ten, but about one magnetic run in fifty ended in another state."}, "notes": ["A learned potential took the relaxation's first steps, and DFT finished it. No distortion of lower symmetry was looked for, except any that an order of spins or orbitals brings, so the crystal may be unstable against one.", "The hull is built from a list of measured and predicted phases of these elements, in the same method. Most of those were relaxed by a learned potential and then loosely by DFT, which in a few left the potential's cell as it was.", "In our tests the cohesive energies of 22 transition metals missed by 0.4 eV per atom on average, and a compound carries its elements' errors in proportion.", "The states at the Fermi level are averaged over about 0.1 eV.", "A label such as Ga1 counts that element's sites, in the structure's order.", "Our list of phases has no other structure of this formula, so none was compared."], "values": {"formation_energy_eV_per_atom": -0.571, "energy_above_hull_meV_per_atom": 77, "cohesive_energy_eV_per_atom": 3.23, "band_gap_eV": 0.0, "states_at_fermi_level_per_eV_per_atom": 0.51, "unenhanced_sommerfeld_coefficient_mJ_per_K2_per_mol_of_atoms": 1.21, "density_g_per_cm3": 5.54, "volume_Å3_per_atom": 21.46, "magnetic_order": "none", "dimensions_of_bonding": 3, "is_polar": true, "nearest_neighbours_Å": {"Pd–Ga": 2.52, "Mg–Pd": 2.62, "Sr–Ga": 3.33}, "neighbours": {"Sr": "8 Ga (4 at 3.33, 2 at 3.50 and 2 at 3.60 Å), 4 Pd at 3.36 Å and 4 Mg at 3.55 Å", "Mg": "2 Pd at 2.62 Å, 6 Ga (2 at 2.73 and 4 at 3.10 Å) and 4 Sr at 3.55 Å [distorted cuboctahedron]", "Pd": "3 Ga (1 at 2.52 and 2 at 2.65 Å), 2 Mg at 2.62 Å and 4 Sr at 3.36 Å", "Ga1": "1 Pd at 2.52 Å, 2 Ga at 2.70 Å, 2 Mg at 2.73 Å and 4 Sr at 3.33 Å", "Ga2": "2 Pd at 2.65 Å, 2 Ga at 2.70 Å, 4 Mg at 3.10 Å and 4 Sr (2 at 3.50 and 2 at 3.60 Å) [distorted cuboctahedron]"}, "lowest_mixture_of_other_formulas": [{"formula": "SrGa2", "space_group": "P6/mmm", "share_of_atoms": 0.6, "formation_energy_eV_per_atom": -0.602, "structure_is_from": "the Materials Project"}, {"formula": "MgPd", "space_group": "Pm-3m", "share_of_atoms": 0.4, "formation_energy_eV_per_atom": -0.717, "structure_is_from": "the Materials Project"}], "energy_above_that_mixture_meV_per_atom": 77}, "structure": {"cell": {"a": 4.328, "b": 4.439, "c": 11.169}, "sites": [["Sr", "2a", 0, 0, 0], ["Mg", "2b", 0, 0.5, 0.2484], ["Pd", "2a", 0, 0, 0.6165], ["Ga", "2a", 0, 0, 0.3907], ["Ga", "2b", 0, 0.5, 0.7465]], "relaxed_in": "r²SCAN", "before_relaxation": {"source": "a calculated one from the Alexandria database", "space_group": "Imm2", "cell": {"a": 4.347, "b": 4.434, "c": 11.427}, "sites": [["Sr", "2a", 0, 0, 0], ["Mg", "2b", 0, 0.5, 0.2476], ["Pd", "2a", 0, 0, 0.6152], ["Ga", "2a", 0, 0, 0.392], ["Ga", "2b", 0, 0.5, 0.7435]]}}, "notes_on_the_results": {"notes": ["The formation energy is relative to fcc Sr (ferromagnetic in r²SCAN, unlike the real metal; the moments lower that metal by about 8 meV per Sr atom), hcp Mg, fcc Pd (ferromagnetic in r²SCAN, unlike the real metal; the moments lower that metal by about 10 meV per Pd atom) and α-Ga.", "No lower state came from starting with parallel or opposed spins."]}, "run_times": {"relaxation_and_ground_state": ["The learned potential PET-MAD, first guess at the structure, which DFT may not use (5 atoms): 11 s on 4 vCPUs (Intel Xeon).", "r²SCAN single point, 8 runs: from 9 s (5 atoms, 288 k-points, light settings) to 33 s (10 atoms, 144 k-points, spin-polarised, light settings) on 4 vCPUs (AMD EPYC), summing to 2.5 min.", "r²SCAN single point, 2 runs (10 atoms, 144 k-points, spin-polarised, light settings): 9 to 10 s each on 16 vCPUs (AMD EPYC).", "r²SCAN relaxation (5 atoms, 432 k-points, 4 steps): 20 s on 4 vCPUs (AMD EPYC).", "r²SCAN single point with band energies (5 atoms, 400 k-points, bands at 327 k-points): 42 s on 4 vCPUs (AMD EPYC).", "Together these used 20 vCPU-minutes."]}}